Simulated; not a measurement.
{"formula": "Mn1.25Zr3.75Si3", "space_group": "P6_3/mcm", "property": "random alloy", "of": {"alloy": "(Mn1-xZrx)5Si3", "x": 0.75}, "method": {"name": "r²SCAN on a special quasirandom cell of 64 atoms, at 0 K and without the entropy of mixing", "program": "The DFT code, and icet 4.0 for the arrangement", "known_error": "We have no test on such alloys, and in our tests on eight alloys of two metals, the mixing energy missed the measured or fitted one by 17 meV per atom on average, and by 48 in Cu–Au."}, "notes": ["In our tests on metals, r²SCAN made strong magnets' moments 14% too large on average, and gave moments to many that have no magnetic order, which can also shift a mixing energy.", "Mn is spread evenly over 2 kinds of site, though real atoms may prefer one.", "The formation energy is relative to ω-Zr (lower in r²SCAN than its usual form), antiferromagnetic δ-Mn (lower in r²SCAN than its usual form) and diamond Si."], "structure": {"cell": {"a": 7.784, "c": 5.536}, "sites": [[{"Mn": 0.25, "Zr": 0.75}, "4d", "1/3", "2/3", 0], [{"Mn": 0.25, "Zr": 0.75}, "6g", 0.2502, 0, 0.25], ["Si", "6g", 0.6078, 0, 0.25]], "relaxed_in": "r²SCAN", "starting_structure": "one between the relaxed Mn5Si3 and Zr5Si3, both begun in the structure of Mn5Si3, which is a measured one from the Crystallography Open Database"}, "values": {"mixing_energy_meV_per_atom": 85.5, "interaction_parameter_eV_per_shared_site": 0.73, "formation_energy_eV_per_atom": -0.66, "net_spin_moment_μB_per_atom": 0.53, "mean_sizes_of_spin_moments_in_atomic_spheres_μB": {"Zr": 0.05, "Mn": 3.63}, "density_g_per_cm3": 5.66, "volume_Å3_per_atom": 18.16, "volume_above_vegards_law_percent": 4.0}, "ground_state": {"method": "r²SCAN", "program": "dft", "energy_above_hull_meV_per_atom": 197}, "notes_on_the_results": {"notes": ["Among measured and predicted phases the hull is of Zr3Si2 (P4/mbm), ZrMnSi (Pnma) and ZrSi (Cmcm), and lies 111 meV per atom below the end members in this structure, from which the mixing energy is taken.", "The mixing energy takes the end members on the cell's own k-points, and would be 85.9 meV per atom with them on their usual meshes. In our tests on small cells of metals, the k-points left errors of up to 4 meV per atom in the mixing energy.", "The cell's spins were started in the ferromagnetic order that was found for Mn5Si3. No other start was tried, so a lower state may exist, and a real alloy's spins may be disordered. The mixing energy is taken from each end member's own lowest state, which for Zr5Si3 has no moments.", "The structure is the supercell's average, in Mn5Si3's symmetry, and the atoms lie up to 0.39 Å from its sites. A learned potential took the relaxation's first steps, and DFT finished it."]}, "run_times": {"this_property": ["r²SCAN single point, 3 runs (16 atoms, spin-polarised): from 8 s (80 k-points) to 36 s (288 k-points, light settings) on 4 vCPUs, summing to 55 s.", "r²SCAN single point, 14 runs (spin-polarised): from 6 s (16 atoms, 288 k-points, light settings) to 46 s (32 atoms, 245 k-points) on 16 vCPUs (AMD EPYC), summing to 3.3 min.", "r²SCAN relaxation, 3 runs (spin-polarised): from 11 s (16 atoms, 288 k-points, 6 steps) to 48 s (32 atoms, 96 k-points, 7 steps) on 16 vCPUs (AMD EPYC), summing to 74 s.", "r²SCAN single point, 2 runs (16 atoms, 288 k-points, spin-polarised, light settings): 46 s to 2.4 min each on 16 vCPUs (AMD EPYC).", "r²SCAN single point with band energies (16 atoms, 490 k-points, bands at 120 k-points, spin-polarised): 14 s on 16 vCPUs (AMD EPYC).", "The learned potential PET-MAD, first guess at the structure, which DFT may not use (16 atoms): 13 s on 4 vCPUs (AMD EPYC).", "r²SCAN single point, 10 runs (16 atoms): from 14 s (175 k-points, light settings) to 2.2 min (175 k-points, spin-polarised, light settings) on 4 vCPUs (Intel Xeon), summing to 7.0 min.", "r²SCAN single point, 6 runs: from 9 s (16 atoms, 441 k-points) to 14 min (64 atoms, 96 k-points, spin-polarised) on 16 vCPUs (Intel Xeon), summing to 18 min.", "r²SCAN relaxation, 2 runs: 8 s (16 atoms, 175 k-points, 5 steps) and 6.2 min (64 atoms, 40 k-points, spin-polarised, 6 steps) on 16 vCPUs (AMD EPYC).", "r²SCAN single point with band energies (16 atoms, 175 k-points, bands at 96 k-points): 31 s on 16 vCPUs (Intel Xeon).", "The learned potential PET-OMat, relaxations of the shaken end members, with the choice of their supercell (64 atoms): 36 s on 4 vCPUs (AMD EPYC).", "icet and the learned potential PET-OMat, search for a special quasirandom structure, and its relaxation to start DFT from (64 atoms): 66 s on 4 vCPUs (AMD EPYC).", "Together these used 9.3 vCPU-hours.", "Its runs, timed or not, include those on its pure end members."]}}